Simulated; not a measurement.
{"material": "amorphous Y₀.₇P₀.₃O₁.₁N₀.₄₇ on Si", "family": "amorphous insulators on silicon, germanium and other cubic channels", "design": {"channel": "Si", "host": "Y", "guest": "P", "share": 0.3, "nitrogen": 0.3}, "what": "one cell of amorphous Y₀.₇P₀.₃O₁.₁N₀.₄₇", "formula": "Y28N18O45P12", "method": "Quenched from the melt with the learned potential PET-MAD, which also gave the vibrations, and relaxed with its cell in r²SCAN (our DFT code). The gap with vibrations is from one snapshot, so its difference from the gap at rest is noisy. A gap is at Γ. It passes over one filled level for every 20 anions, and up to as many empty ones that are spread over fewer than ten atoms. The optical permittivity is from r²SCAN in VASP.", "check_against_measurements": {"summary": "This method failed its check, against internal photoemission from one group on 12 channels and photoemission from seven groups on silicon. Between channels, a change in the insulator's conduction edge over the channel's valence edge was 0.68 eV off (root mean square), where 0.5 was allowed and predicting no change gives 0.70. A change of insulator was 0.69 eV off for electrons, against 0.64, and 0.87 for holes, against 0.92. Without silica, both were about twice as far off as predicting no change. Against internal photoemission, the conduction edges of insulators other than silica lay 0.5 eV too low on silicon, on average, and 0.5 eV too high on germanium. Barriers for holes were 0.7 eV too high on average, and Al₂O₃'s and HfO₂'s on silicon 0.9 to 2.3 eV too high. Nine of the alloy channels weren't compared, SiGe among them. The channel's gap, which the barrier for electrons subtracts, is unchecked, as are the density, the permittivity and the bonds.", "properties": {}}, "caveats": ["By our own rule, a cell is partly crystallised if its cations' strongest Bragg peak is over half a perfect crystal's. Glassy ones have 0.15 to 0.4 of it, and some lie between.", "The hybrid's gaps of these glasses can miss those of real films by about 2 eV either way. Silica's is 9.9 eV against a measured 8.9 (Afanas'ev and Stesmans, 2000)."], "quench_ps": 13.8, "partly_crystallised": false, "density_g_cm3": 4.447, "optical_permittivity_zz": 3.774, "gap_ev": {"r2scan": 3.582, "hse06": 4.473, "dielectric_dependent_pbe0": 5.341, "dielectric_dependent_pbe0_with_vibrations": 5.273}, "cations": {"P": {"anions_around": 4.0, "median_bond_angstrom": 1.593}, "Y": {"anions_around": 6.75, "median_bond_angstrom": 2.372}}, "largest_force_left_ev_angstrom": 0.034, "structure_from_learned_potential": {"lattice_angstrom": [[11.323, 0.0, 0.0], [0.0, 11.323, 0.0], [0.0, 0.0, 11.323]], "sites_fractional": [["N", 0.7214, 0.4301, 0.4964], ["N", 0.2933, 0.0754, 0.6032], ["O", 0.9258, 0.1904, 0.334], ["Y", 0.9726, 0.331, 0.2034], ["N", 0.3151, 0.1334, 0.3667], ["O", 0.2247, 0.9158, 0.2402], ["P", 0.456, 0.516, 0.2947], ["O", 0.3175, 0.533, 0.2676], ["O", 0.1351, 0.2274, 0.202], ["Y", 0.0101, 0.0843, 0.0014], ["O", 0.4736, 0.5965, 0.4052], ["N", 0.1542, 0.9189, 0.4783], ["Y", 0.6123, 0.2769, 0.4236], ["P", 0.604, 0.5057, 0.8898], ["O", 0.3306, 0.3573, 0.7489], ["P", 0.0124, 0.9014, 0.4869], ["O", 0.0335, 0.4945, 0.1131], ["P", 0.8529, 0.0955, 0.3972], ["O", 0.1606, 0.1578, 0.9039], ["P", 0.8149, 0.9326, 0.9078], ["Y", 0.233, 0.8441, 0.0558], ["Y", 0.1875, 0.7555, 0.3482], ["Y", 0.7898, 0.2872, 0.908], ["N", 0.9803, 0.8173, 0.3789], ["N", 0.3905, 0.9595, 0.0099], ["Y", 0.8126, 0.7531, 0.5116], ["O", 0.2324, 0.8782, 0.6912], ["N", 0.7275, 0.6311, 0.3674], ["Y", 0.36, 0.7258, 0.7671], ["O", 0.7692, 0.6374, 0.6579], ["Y", 0.865, 0.4557, 0.6601], ["O", 0.6193, 0.1114, 0.7329], ["Y", 0.276, 0.3016, 0.9225], ["O", 0.6803, 0.8959, 0.923], ["Y", 0.5258, 0.8, 0.0475], ["N", 0.8361, 0.0663, 0.8745], ["N", 0.9487, 0.0305, 0.4822], ["Y", 0.1152, 0.0704, 0.3124], ["P", 0.0343, 0.6261, 0.0909], ["O", 0.491, 0.8726, 0.7509], ["P", 0.2627, 0.9411, 0.5684], ["Y", 0.3379, 0.5484, 0.0685], ["Y", 0.8799, 0.8646, 0.2048], ["Y", 0.3999, 0.9966, 0.2317], ["O", 0.6852, 0.7753, 0.1722], ["Y", 0.8072, 0.0948, 0.6742], ["N", 0.0547, 0.6613, 0.954], ["O", 0.8563, 0.8401, 0.8136], ["Y", 0.5608, 0.0635, 0.929], ["Y", 0.2549, 0.4727, 0.6289], ["P", 0.791, 0.5083, 0.4], ["Y", 0.2819, 0.0295, 0.8332], ["O", 0.4834, 0.4622, 0.9446], ["O", 0.4119, 0.5866, 0.6544], ["O", 0.5983, 0.6457, 0.8873], ["O", 0.6036, 0.0009, 0.1396], ["O", 0.9179, 0.2516, 0.0407], ["N", 0.5261, 0.5566, 0.176], ["O", 0.132, 0.9193, 0.9108], ["O", 0.0589, 0.43, 0.5788], ["N", 0.6379, 0.4406, 0.7704], ["N", 0.9186, 0.5481, 0.4585], ["N", 0.7832, 0.0143, 0.3009], ["O", 0.9978, 0.4813, 0.8212], ["O", 0.0834, 0.4165, 0.3552], ["O", 0.366, 0.8739, 0.5104], ["Y", 0.543, 0.9793, 0.579], ["N", 0.1663, 0.629, 0.7567], ["O", 0.4123, 0.1695, 0.8634], ["Y", 0.5665, 0.7646, 0.3412], ["Y", 0.5877, 0.5696, 0.5737], ["O", 0.9179, 0.6779, 0.1389], ["O", 0.4246, 0.7993, 0.213], ["O", 0.3559, 0.71, 0.9673], ["O", 0.1474, 0.5948, 0.4661], ["O", 0.6267, 0.1799, 0.2549], ["O", 0.6025, 0.7601, 0.5399], ["O", 0.8437, 0.2786, 0.724], ["O", 0.6244, 0.2322, 0.9838], ["O", 0.8859, 0.9025, 0.0173], ["O", 0.1412, 0.684, 0.1612], ["P", 0.6444, 0.0413, 0.2662], ["Y", 0.0522, 0.7982, 0.787], ["O", 0.3518, 0.3456, 0.1014], ["N", 0.4794, 0.1947, 0.5425], ["O", 0.7612, 0.1525, 0.481], ["N", 0.5614, 0.9779, 0.361], ["Y", 0.2715, 0.3268, 0.2947], ["O", 0.7314, 0.9222, 0.6167], ["Y", 0.7322, 0.5935, 0.1609], ["P", 0.051, 0.497, 0.4596], ["Y", 0.5443, 0.3446, 0.1164], ["P", 0.3433, 0.1771, 0.5008], ["N", 0.48, 0.3798, 0.3182], ["O", 0.6974, 0.4728, 0.9936], ["O", 0.0169, 0.9967, 0.1698], ["O", 0.2773, 0.3016, 0.5071], ["P", 0.1033, 0.5576, 0.8618], ["O", 0.9791, 0.841, 0.6063], ["O", 0.1959, 0.4827, 0.9338], ["Y", 0.5061, 0.2757, 0.7318], ["Y", 0.6704, 0.7865, 0.7475], ["O", 0.8085, 0.4397, 0.2773]]}, "structure_after_r2scan": {"lattice_angstrom": [[11.138, 0.048, 0.162], [0.048, 11.377, -0.043], [0.162, -0.043, 11.298]], "sites_fractional": [["N", 0.7213, 0.4264, 0.496], ["N", 0.3007, 0.0622, 0.598], ["O", 0.9272, 0.1983, 0.333], ["Y", 0.9783, 0.3328, 0.2003], ["N", 0.3181, 0.1382, 0.3662], ["O", 0.2335, 0.9189, 0.247], ["P", 0.4479, 0.5301, 0.2912], ["O", 0.3078, 0.541, 0.2639], ["O", 0.1413, 0.2265, 0.1997], ["Y", 0.0057, 0.0793, 0.9926], ["O", 0.4523, 0.6205, 0.3973], ["N", 0.1527, 0.9146, 0.4707], ["Y", 0.6077, 0.2795, 0.4221], ["P", 0.6086, 0.5048, 0.8935], ["O", 0.3323, 0.3504, 0.7548], ["P", 0.0082, 0.9041, 0.4838], ["O", 0.0628, 0.4967, 0.1272], ["P", 0.855, 0.1016, 0.3949], ["O", 0.1598, 0.1477, 0.8953], ["P", 0.8109, 0.9233, 0.9068], ["Y", 0.2185, 0.8564, 0.0615], ["Y", 0.2463, 0.7492, 0.3461], ["Y", 0.7939, 0.2948, 0.906], ["N", 0.9593, 0.8248, 0.3824], ["N", 0.3918, 0.9594, 0.0183], ["Y", 0.8139, 0.7498, 0.5117], ["O", 0.2316, 0.8675, 0.6804], ["N", 0.7163, 0.6261, 0.373], ["Y", 0.3535, 0.7185, 0.7699], ["O", 0.7581, 0.6347, 0.6567], ["Y", 0.8546, 0.4546, 0.661], ["O", 0.6202, 0.109, 0.7304], ["Y", 0.2729, 0.2896, 0.9281], ["O", 0.6731, 0.8903, 0.9246], ["Y", 0.5191, 0.7941, 0.0496], ["N", 0.8337, 0.0552, 0.8698], ["N", 0.9539, 0.0393, 0.4781], ["Y", 0.1176, 0.0679, 0.3077], ["P", 0.0443, 0.6263, 0.1024], ["O", 0.4772, 0.8751, 0.7527], ["P", 0.2616, 0.9311, 0.5586], ["Y", 0.3252, 0.5454, 0.0634], ["Y", 0.885, 0.8617, 0.204], ["Y", 0.4046, 0.0028, 0.2289], ["O", 0.6859, 0.7769, 0.1754], ["Y", 0.8138, 0.0913, 0.6711], ["N", 0.0602, 0.6584, 0.9641], ["O", 0.8508, 0.8255, 0.816], ["Y", 0.5653, 0.0635, 0.9331], ["Y", 0.2527, 0.463, 0.6368], ["P", 0.7905, 0.5069, 0.3997], ["Y", 0.2907, 0.0187, 0.8244], ["O", 0.4832, 0.4612, 0.9426], ["O", 0.412, 0.5798, 0.6559], ["O", 0.5996, 0.6433, 0.89], ["O", 0.6118, 0.0061, 0.1383], ["O", 0.9212, 0.2513, 0.0392], ["N", 0.5191, 0.5633, 0.1695], ["O", 0.1344, 0.9138, 0.8999], ["O", 0.0565, 0.4414, 0.5815], ["N", 0.6549, 0.4346, 0.7798], ["N", 0.9167, 0.5532, 0.4552], ["N", 0.7923, 0.0241, 0.2915], ["O", 0.984, 0.4863, 0.829], ["O", 0.085, 0.4154, 0.3601], ["O", 0.3649, 0.8625, 0.4928], ["Y", 0.5436, 0.9873, 0.581], ["N", 0.1626, 0.6232, 0.7587], ["O", 0.413, 0.1624, 0.8636], ["Y", 0.5698, 0.7789, 0.3456], ["Y", 0.5819, 0.5748, 0.5553], ["O", 0.9205, 0.6682, 0.1511], ["O", 0.4217, 0.7989, 0.2257], ["O", 0.3501, 0.7109, 0.9702], ["O", 0.1496, 0.601, 0.4619], ["O", 0.6282, 0.1872, 0.2509], ["O", 0.5974, 0.7655, 0.5411], ["O", 0.8488, 0.2734, 0.7226], ["O", 0.6229, 0.2366, 0.979], ["O", 0.8819, 0.8985, 0.0164], ["O", 0.145, 0.6959, 0.1681], ["P", 0.6506, 0.0491, 0.2631], ["Y", 0.05, 0.7939, 0.7825], ["O", 0.3519, 0.3461, 0.1047], ["N", 0.4769, 0.1993, 0.5475], ["O", 0.7563, 0.1527, 0.4802], ["N", 0.5664, 0.9876, 0.361], ["Y", 0.2696, 0.3295, 0.3001], ["O", 0.7308, 0.9202, 0.6193], ["Y", 0.7293, 0.5952, 0.1644], ["P", 0.0528, 0.5044, 0.4599], ["Y", 0.5458, 0.3508, 0.1172], ["P", 0.3419, 0.175, 0.5033], ["N", 0.4775, 0.3983, 0.3283], ["O", 0.6973, 0.4732, 0.0012], ["O", 0.0389, 0.9818, 0.1532], ["O", 0.2662, 0.293, 0.5167], ["P", 0.0966, 0.5544, 0.866], ["O", 0.9759, 0.8525, 0.6086], ["O", 0.1898, 0.4707, 0.9261], ["Y", 0.5134, 0.2765, 0.7397], ["Y", 0.6618, 0.7848, 0.7457], ["O", 0.8103, 0.4412, 0.2752]]}, "run_times": ["r²SCAN and HSE06 on the channel's crystal in our DFT code (8 atoms): 26 s on 16 vCPUs (Intel Xeon).", "melt, quench and vibrations of the glass with PET-MAD, 6 runs (103 atoms): 1,286 to 2,387 s each on 4 vCPUs (AMD EPYC, Intel Xeon).", "r²SCAN relaxation of the glass in our DFT code, 6 runs (103 atoms): 112 to 342 s each on 16 vCPUs (AMD EPYC, Intel Xeon).", "levels of the glass in our DFT code, once with HSE06 and twice with dielectric-dependent PBE0, 6 runs (103 atoms): 266 to 451 s each on 16 vCPUs (AMD EPYC, Intel Xeon).", "melt and quench of the insulator on the channel with PET-MAD, 10 runs (220 atoms): 502 to 1,107 s each on 16 vCPUs (AMD EPYC, Intel Xeon).", "r²SCAN relaxation of the stack in our DFT code, 10 runs (220 atoms): 99 to 355 s each on 16 vCPUs (AMD EPYC, Intel Xeon)."]}